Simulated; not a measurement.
{"step": "TiCpCl3* → Ti(cyclo[CCHCHCHCH])Cl3* + H*", "covered_by": "Al*, 24 in the cell, or 17.5 a nm²", "abbreviations": {"Cp": "cyclopentadienyl, C5H5"}, "face": "γ-TiAl(110)", "about": "Part of a network of reactions for the thermal atomic layer deposition of TiAl on itself. The slab was cut from the crystal at rev-vdW-DF2's lattice (a = 2.808, c = 4.064 Å), and is 8.4 Å thick, with its lowest 57% of atoms held and Al outermost. Its indices are those of the usual four-atom cell, whose a is √2 times that one. In rev-vdW-DF2 it had the lowest surface energy, by only 1 to 3%, of 8 endings of 5 low-index faces that aren't polar, each in its smallest cell, at chemical potentials midway between those of the film's equilibria with its two neighbouring solids. In rev-vdW-DF2's tests of this slab with Cl, CO and an adatom, a finer k-mesh than the energies' moved an energy of adsorption by up to 0.02 eV (1.3%), a wider cell (where the site was the same) by 0.02 eV (1.4%), and more held layers by 0.09 eV (6.0%), where the percentages are of those energies' mean size. The film is taken to be this form of the crystal, though it may grow in another, or be amorphous. The clean slab has no moment in rev-vdW-DF2, but r²SCAN+rVV10 has a magnetic state that is 5 meV an atom lower, which isn't used.", "method": "Plane-wave PAW DFT in our DFT code. rev-vdW-DF2 made the structures and vibrations, from starts that learned potentials proposed, and r²SCAN+rVV10, optB88-vdW and RPBE are single points on those structures. optB88-vdW is close kin to rev-vdW-DF2, so their agreement shows little. RPBE has no dispersion, so it binds large fragments too weakly, to the slab and to each other. A star marks what is adsorbed. Energies are electronic, with no zero-point energy unless they say so. PET-MAD ran with D3 dispersion. The slab is Al48Ti36, with its lowest 48 atoms held, in a cell of 1.37 nm² by 30 Å, with a dipole correction. Its k-mesh is 2×2 shifted for structures and 3×3 for energies, which are extrapolated from a Gaussian smearing of 0.2 eV. Each energy had a search for lower electronic states. rev-vdW-DF2's also tested for a magnet, and the other methods have spin only where it found one. In a bond or a structure the slab's atoms are marked (s) and the layer's (l), and z is from the slab's highest atom under the layer alone. Atoms count as bonded within 1.22 times the sum of their covalent radii plus 0.1 Å, and hollows of different stacking aren't told apart. Wavenumbers are with the slab held still, so by the reduced mass the stretch of a bond to one of its atoms is too low, by up to about half where that atom is much the lighter. The layer is held still too, so the stretch of a heavy atom's bond to one of its light atoms can be several times too low. The layer serves as the surface. Its atoms stay near their places in the lowest arrangement found in which all touch the slab, and none of the slab's moves by over about 1.8 Å. Each energy is taken against that layer alone. Whatever the equation names is added to the whole layer. Whether such a layer would form, or last at a process's temperature, isn't tested here. Each reactant and product is at its lowest found, in a cell of its own with the whole layer.", "the_layer_alone_in_rev-vdW-DF2": {"copies_by_their_bonds": {"Al to 4 Al and 1 Ti": 12, "Al to 1 Al": 12}, "contacts_of_bonding_length_between_copies": {"Al–Al": 72}}, "search": "The learned potential PET-MAD began 18 scans and 40 guesses with the bonds half made, and refined the lowest. DFT tried 3 of its lowest paths, and a lower one may exist. Moves between sites are taken to be faster than the step.", "known_errors": ["Against 15 barriers of small molecules on Ru, Rh, Ir and NiAl, derived from measurements (three are those of functionals that match molecular beams, one of them RPBE), the mean absolute error was 0.41 eV (46% of the mean size) in rev-vdW-DF2, 0.50 (55%) in r²SCAN+rVV10, 0.35 (39%) in optB88-vdW and 0.16 (18%) in RPBE. On average rev-vdW-DF2 put the 7 from the gas 0.56 eV (77%) too low, the 5 splittings on the surface 0.29 eV (31%) too low and the 3 recombinations 0.28 eV (22%) too high. In rev-vdW-DF2, 29 differences between them of over 0.2 eV (0.87 on average) were 58% off, and 86% had the right sign. So rev-vdW-DF2 missed our pass mark (0.2 eV and 25%, with differences under 50% off and 85% right in sign). RPBE met it. Trends between faces are barely tested. No measured case had a halogen, a precursor or a large ligand, or was on Mo or a silicide.", "In all 26 whole reactions that were checked against tabulated enthalpies (of metal halides, carbonyls and RuO₄), all four methods put the way from the gaseous precursor to the film too far uphill, by a mean 1.6 to 1.9 eV a molecule (47% to 57% of the mean size). Their spread doesn't show this error, and how it's shared among the steps is unknown.", "That check is of clean faces. Among spectators only two values were checked, water's binding among O on Ru and CO's barrier to burning among O on Rh (with 0.44 of a layer, against the measured 0.5), and the mean absolute error was 0.18 eV (20% of the mean size) in rev-vdW-DF2, 0.33 (37%) in r²SCAN+rVV10, 0.18 (21%) in optB88-vdW and 0.27 (30%) in RPBE. These are too few for a pass.", "A lower arrangement may exist. A fragment that is no step's reactant has seldom had such a start.", "Of 161 random states and tops on covered faces, a search twice as long from another seed found one lower by over 0.1 eV for 29 (18%), by 1.12 eV at most, and only a higher one for 25. It found one for 1 of the 2 that had none.", "In 14 random cases with no spin in the narrower cells, VASP's r²SCAN+rVV10 gave the saddles' heights over their two ends within 0.008 eV of this program's on average (1.0% of their mean size), and 0.04 eV at worst."], "outcome": "The top is a saddle that was converged on DFT's forces, with a negative curvature along its mode. DFT relaxations from its two sides gave the structures before and after it. Those could stop at 0.05 eV/Å, so either may be a shelf and no true minimum. The saddle's mode hardly changes the reacting C–H distance, so it's mainly another motion, such as a turn, a slide or an approach to the slab.", "top_above_the_reactants_eV": {"covered": {"rev-vdW-DF2": 1.2, "r²SCAN+rVV10": 1.31, "optB88-vdW": 1.19, "RPBE": 1.23, "range": "0.12 eV, 10% of their mean size (0.12 eV without RPBE)"}, "clean": {"optB88-vdW": 1.19, "RPBE": 1.73}}, "top_above_the_free_molecule_eV": {"covered": {"rev-vdW-DF2": -0.01, "r²SCAN+rVV10": 0.03, "optB88-vdW": -0.14, "RPBE": 1.29, "range": "1.43 eV, 389% of their mean size (0.17 eV without RPBE)", "signs": "differ, but only by RPBE's"}, "clean": {"optB88-vdW": 0.11, "RPBE": 1.52}}, "rise_of_the_top_from_the_clean_face_eV": {"r²SCAN+rVV10": -0.11, "optB88-vdW": -0.25, "RPBE": -0.23, "signs": "agree"}, "rates": {"about": "By transition-state theory, at kT/h over the highest in free energy of the top and the two sides, with no tunnelling, diffusion or count of equivalent paths. Where two fragments meet, a constant is per site, and is to be multiplied by both coverages. The adsorbate's atoms vibrate harmonically on a rigid slab, with imaginary modes and those under 50 cm⁻¹ raised to that, which understates the entropy of what is loosely bound. They leave out the layer's own vibrations and the entropy of its arrangements. The products apart have no energy here, so no rise to them is counted.", "°C": [200, 300, 400], "forward": {"rev-vdW-DF2_zero_point_change_to_the_top_eV": -0.09, "rev-vdW-DF2_prefactor_over_the_top_at_300_°C_per_s": "1.8e+12", "log10_rate_constant_per_s": {"rev-vdW-DF2": [0.4, 2.5, 4.0], "r²SCAN+rVV10": [-0.7, 1.5, 3.1], "optB88-vdW": [0.5, 2.6, 4.0], "RPBE": [0.1, 2.2, 3.7], "range": [1.2, 1.1, 0.9], "range_without_RPBE": [1.2, 1.1, 0.9]}}, "from_the_gas": {"about": "Of an ideal gas that is trapped at every collision, and then either leaves or takes this step, on 15 sites a nm².", "collisions_per_site_and_s_at_10_Pa": [5500.0, 5000.0, 4600.0], "log10_chance_per_collision": {"rev-vdW-DF2": [-5.0, -5.0, -5.0], "r²SCAN+rVV10": [-5.4, -5.3, -5.3], "optB88-vdW": [-3.7, -3.9, -4.0], "RPBE": [-18.8, -16.4, -14.7], "range": [15.1, 12.5, 10.7], "range_without_RPBE": [1.7, 1.4, 1.3]}}}, "in_rev-vdW-DF2": {"apart": {"TiCpCl3*": "Ti to 1 Al; Cl to 1 Al (×3)", "H*": "H to 2 Al"}, "along_the_path": {"before": {"eV_against_the_top_on_the_structures_mesh": -0.01, "parting_C6–H7_Å": 1.15, "bonded": "C to 1 Al; Cl to 1 Al (×2)"}, "top": {"eV_against_the_top_on_the_structures_mesh": 0.0, "parting_C6–H7_Å": 1.18, "bonded": "C to 1 Al; Cl to 1 Al (×2)"}, "after": {"eV_against_the_top_on_the_structures_mesh": -0.94, "parting_C6–H7_Å": 2.51, "bonded": "Ti to 1 Al; C to 1 Al; H to 1 Al; Cl to 1 Al (×2)"}}, "at_the_top": {"bonds_to_the_slab_Å": {"C6–Al(l)": [2.06], "Cl13–Al(l)": [2.44], "Cl14–Al(l)": [2.37]}, "own_bonds_Å": {"Ti1–C2": 2.37, "Ti1–C4": 2.23, "C2–C4": 1.41, "Ti1–C6": 2.25, "C4–C6": 1.49, "Ti1–H7": 2.09, "C6–H7": 1.18, "Ti1–C8": 2.24, "C6–C8": 1.49, "Ti1–C10": 2.36, "C2–C10": 1.41, "C8–C10": 1.42, "Ti1–Cl12": 2.25, "Ti1–Cl13": 2.44, "Ti1–Cl14": 2.45}, "bader_charge_e": -1.47, "bader_charges_e": {"Ti1": 1.67, "C2": -0.1, "C4": -0.19, "C6": -0.61, "C8": -0.19, "C10": -0.1, "Cl12": -0.59, "Cl13": -0.77, "Cl14": -0.77}, "work_function_eV": {"the_layer_alone": 4.44, "with_it": 4.49}, "wavenumbers_cm-1": "22i 37 50 59 64 95 108 128 143 162 181 184 220 256 292 340 345 447 560 596 743 763 794 818 832 900 903 982 1000 1058 1064 1085 1160 1250 1343 1404 1413 2082 3100 3124 3131 3147", "structure_Å": "Ti1 0.00 0.00 6.25; C2 -1.20 -1.89 7.01; H3 -1.82 -1.87 7.90; C4 -1.61 -1.46 5.72; H5 -2.61 -1.14 5.44; C6 -0.48 -1.63 4.77; H7 -0.19 -0.61 4.26; C8 0.64 -2.06 5.65; H9 1.66 -2.26 5.30; C10 0.16 -2.25 6.96; H11 0.76 -2.54 7.82; Cl12 0.06 1.07 8.22; Cl13 2.10 0.84 5.34; Cl14 -1.59 1.52 5.15; Al(l) -0.87 -2.36 2.88; Al(l) 2.96 0.83 3.05; Al(l) -1.00 1.18 2.88"}}, "notes": ["TiCpCl3* is bound differently on the clean face (Cl to 1 Al (×2)), so the two faces' values are of unlike states."], "doubts": ["Some of these results are doubtful; see the notes after them."], "notes_on_the_results": {"doubts": ["TiCpCl3* has a moment, but r²SCAN+rVV10 would make the whole slab a magnet. So that method ran without spin, and its energy includes rev-vdW-DF2's change with spin, of -0.07 eV.", "In rev-vdW-DF2 2 of 5 starts of TiCpCl3* didn't stay as they were. The lowest of those became TiCpCl2* + Cl*, 0.55 eV below the given state, which may be short-lived.", "TiCpCl3* on the clean face has a moment, but r²SCAN+rVV10 would make the whole slab a magnet. So that method ran without spin, and its energy includes rev-vdW-DF2's change with spin, of -0.10 eV.", "TiCpCl3* on the clean face has a moment in RPBE that differs from rev-vdW-DF2's by over 2 μB, so that energy may include the slab's own magnetism.", "The clean face's top has a moment, but r²SCAN+rVV10 would make the whole slab a magnet. So that method ran without spin, and its energy includes rev-vdW-DF2's change with spin, of -0.02 eV.", "The clean face's top has a moment in RPBE that differs from rev-vdW-DF2's by over 2 μB, so that energy may include the slab's own magnetism."]}, "run_times": ["a search for a fragment's layers with the learned potential PET-MAD (114 atoms): 3,559 s on 16 vCPUs (AMD EPYC).", "anneals by molecular dynamics, and relaxations with a learned potential, and not DFT (108 atoms): 106 s on one shared H100.", "relaxations with a learned potential, and not DFT (108 atoms): 1 s on one shared H100.", "rev-vdW-DF2 relaxation of a slab in our DFT code, 2 runs (108 atoms): 40 to 78 s each on 16 vCPUs (AMD EPYC, Intel Xeon).", "rev-vdW-DF2 single point on a slab in our DFT code, with a search for lower electronic states, 4 runs (108 to 122 atoms): 25 to 625 s each on 16 vCPUs (AMD EPYC, Intel Xeon).", "a search for a fragment's poses with the learned potential PET-MAD (122 atoms): 2,998 s on 16 vCPUs (Intel Xeon).", "a search for a step's saddles with the learned potential PET-MAD (122 atoms): 5,409 s on 16 vCPUs (Intel Xeon).", "rev-vdW-DF2 search for a saddle and its ends in our DFT code, with the learned potential PET-MAD choosing the steps (122 atoms): 8,845 s on 16 vCPUs (Intel Xeon).", "r²SCAN+rVV10 single point on a slab in our DFT code, with a search for lower electronic states, 2 runs (108 to 122 atoms): 515 to 521 s each on 16 vCPUs (Intel Xeon).", "optB88-vdW single point on a slab in our DFT code, with a search for lower electronic states, 2 runs (108 to 122 atoms): 95 to 164 s each on 16 vCPUs (Intel Xeon).", "RPBE single point on a slab in our DFT code, with a search for lower electronic states, 2 runs (108 to 122 atoms): 35 to 74 s each on 16 vCPUs (AMD EPYC, Intel Xeon).", "rev-vdW-DF2 force constants of an adsorbate by finite differences in our DFT code, 3 runs (122 atoms): 594 to 993 s each on 16 vCPUs (Intel Xeon)."]}